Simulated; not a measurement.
{"material": "amorphous SiO₂/largely crystalline HfO₂ with an oxide layer of 75% Ge and 25% Th", "family": "dipole layers between amorphous silica and largely crystalline hafnia", "design": {"dopant": "Ge", "codopant": "Th", "share": 25}, "added_cations_1e14_per_cm2": {"Ge": 5.44, "Th": 1.81}, "method": "Learned potentials made this structure. NEP89 quenched the two films, and PET-MAD relaxed them, and then, with every mass set to 25 u, melted the middle of the stack at 5000 K, held it at 3200 K for 4.5 ps, cooled it to 1400 K in 9 ps and then to 100 K, and relaxed it. r²SCAN at 500 eV (PAW, Γ point, dipole correction) then relaxed it for up to 12 steps, towards 0.12 eV/Å. Atoms tagged 0 stayed where the potentials put them, and those tagged 2 moved as one body. The undoped stacks' and crystalline oxides' values were calculated beforehand in the DFT code, with the same PAW files. A threshold shift is the vacuum step of a blank, which is the same stack with a layer of HfO₂, less this stack's.", "check_against_measurements": "This method missed its check: for six elements, differences between mean shifts were 0.32 V off, where 0.25 was allowed and predicting no change gives 0.44. That supports a large change's direction, and not its size. The other quantities are unchecked. No measured shift was compared for Ge. No measured shift was compared for Th.", "limits": "There is no silicon channel, gate metal or fixed charge, and the layer was put at the interface by hand. The potentials have no explicit long-range electrostatics. PET-MAD's energies favour large dipoles more than r²SCAN's do, so it probably exaggerates differences between layers. The slab's free faces can set its gap. The melt's height is fixed by an assumed volume for each oxide, which the added thickness mostly repeats.", "note": "This is one small glass. Its step scatters from glass to glass by 0.6 to 1.2 V, depending on the layer, so only the mean of many is a prediction. A state's shares are as the DFT code divides it among the atoms, and another division would give other shares.", "zero_of_the_shifts": "The blank only adds HfO₂ to HfO₂, which should shift nothing, yet its vacuum step lies 0.26 ± 0.05 V from that of the stack with no layer, for an unknown cause. So the zero of these shifts is unsure by about that much, and those from the blank were mostly more negative than the measured ones. This layer's mean shift is negative from the blank and positive from the stack with no layer, so the calculation doesn't show which way it moves a threshold.", "threshold_shift_of_all_cells_V": {"mean": -0.106, "standard_error": 0.07, "cells": 124, "mean_from_the_stack_with_no_layer": 0.166}, "r2SCAN": {"vacuum_step_hafnia_less_silica_eV": -1.354, "slab_gap_eV": 4.038, "highest_filled_state_shares": {"Si": 0.0, "O": 0.95, "Hf": 0.02, "Th": 0.02, "Ge": 0.01}, "lowest_empty_state_shares": {"Si": 0.03, "O": 0.59, "Hf": 0.07, "Th": 0.03, "Ge": 0.29}, "threshold_shift_V": -0.174, "largest_force_left_eV_per_angstrom": 0.108, "dopants": {"Ge": {"effective_coordination_number": 4.09, "oxygen_bond_angstrom": 1.766, "share_of_its_oxygens_on_Si": 0.21, "share_of_its_oxygens_on_Hf": 0.53}, "Th": {"effective_coordination_number": 6.34, "oxygen_bond_angstrom": 2.373, "share_of_its_oxygens_on_Si": 0.0, "share_of_its_oxygens_on_Hf": 1.0}}, "Si_O_Si_bridges": 45, "oxygens_on_one_Si": 7, "O_O_bonds": 0}, "structure_from_the_learned_potentials": {"cell_angstrom": [10.5, 10.5, 29.0], "elements": "Si O O O O O O O O O Si O Si O O Si Si Si O O O O Si O O O O O Si O O Si O O O Si Si O O O O O O O O Si O Si O O Si Si Si O Si Si Si Si O O Si O O Si O O O Si O O Si O O O Hf Hf Hf O O Hf Hf O O O O Hf O O O Hf O O Hf O O O Hf O O Hf Hf Hf O Hf O O O O Hf O Hf O O O Hf Hf O O O O Hf O Hf O Hf O O O O Hf O O O O O O O Hf O O O O Hf Hf Th O O O Ge O Ge O Ge O O Th Ge O O O O Ge O O Ge O O O", "tags": "101111111000101100001001001001001111110001001000101111111000110011000111211211111111222211121212121221211221222221112122212122121222112111211222111111111111111111111111", "positions_angstrom": [[8.867, 5.049, 13.506], [1.604, 3.578, 8.456], [8.881, 1.755, 9.348], [0.266, 3.031, 10.617], [8.56, 5.581, 11.984], [8.066, 9.74, 9.728], [7.098, 10.457, 12.138], [7.395, 4.77, 14.149], [5.441, 9.577, 10.366], [5.848, 6.997, 8.819], [1.526, 3.075, 6.923], [8.261, 9.441, 5.192], [7.726, 1.426, 12.392], [1.726, 1.472, 6.858], [9.854, 7.817, 11.594], [0.875, 8.335, 11.601], [8.939, 3.014, 5.838], [4.393, 4.19, 6.865], [9.164, 0.213, 7.315], [5.529, 4.785, 5.807], [4.952, 1.647, 10.05], [5.599, 0.946, 6.02], [9.341, 0.075, 5.697], [1.0, 9.718, 12.426], [7.541, 5.536, 7.376], [2.897, 3.779, 6.259], [2.918, 3.272, 10.81], [0.413, 10.182, 5.435], [8.28, 0.438, 8.635], [1.921, 7.241, 12.206], [4.138, 5.215, 8.098], [7.196, 8.347, 5.824], [1.448, 5.354, 10.426], [7.253, 7.921, 11.466], [0.447, 0.443, 9.839], [10.021, 1.629, 10.472], [1.549, 9.876, 9.285], [3.576, 3.068, 14.268], [1.435, 9.415, 7.675], [3.192, 10.084, 5.787], [8.231, 4.339, 5.135], [9.291, 1.316, 11.904], [5.116, 2.912, 7.561], [6.744, 0.899, 8.35], [8.434, 6.691, 9.547], [7.1, 5.345, 5.817], [7.702, 2.66, 6.862], [7.386, 6.855, 8.32], [2.934, 0.008, 9.856], [7.171, 6.848, 5.136], [1.578, 3.773, 10.05], [4.906, 5.731, 9.431], [5.578, 2.932, 10.824], [9.141, 4.481, 18.682], [4.52, 0.138, 9.558], [8.554, 6.974, 11.147], [6.956, 9.414, 10.91], [1.708, 10.411, 6.419], [7.702, 8.119, 7.354], [9.097, 1.572, 5.046], [3.117, 3.234, 12.562], [2.805, 4.88, 12.689], [4.488, 10.1, 8.016], [6.295, 1.896, 7.159], [1.295, 8.492, 10.05], [9.655, 3.62, 13.674], [5.653, 8.899, 5.842], [4.717, 10.113, 6.407], [10.487, 3.394, 6.349], [5.656, 4.383, 10.066], [2.558, 5.938, 11.466], [3.91, 6.285, 10.591], [4.677, 6.011, 23.954], [6.283, 4.319, 18.312], [2.849, 3.54, 16.089], [6.116, 9.514, 22.427], [0.004, 5.966, 18.476], [4.841, 3.113, 12.317], [2.686, 0.121, 14.467], [7.572, 4.067, 19.834], [2.357, 7.741, 19.863], [8.524, 9.78, 19.214], [6.265, 2.551, 20.287], [6.606, 6.035, 20.189], [2.235, 6.013, 23.902], [0.865, 2.513, 22.422], [9.927, 9.513, 23.953], [5.001, 0.764, 22.136], [1.082, 5.94, 20.284], [7.283, 0.899, 16.069], [3.789, 8.948, 19.304], [10.25, 7.763, 22.139], [7.247, 0.764, 19.773], [5.002, 7.762, 22.14], [1.29, 7.583, 18.208], [10.251, 4.264, 22.138], [10.241, 2.631, 18.452], [2.235, 2.513, 23.895], [8.692, 10.017, 16.284], [8.781, 4.261, 23.53], [6.118, 2.513, 22.432], [5.104, 2.542, 18.087], [9.927, 6.012, 23.953], [7.458, 7.992, 19.824], [9.044, 2.333, 16.413], [5.001, 4.262, 22.139], [2.277, 0.76, 21.94], [3.218, 9.615, 17.01], [0.866, 6.014, 22.427], [2.235, 9.516, 23.9], [3.529, 4.26, 23.528], [7.486, 2.515, 23.909], [7.529, 4.258, 21.946], [3.283, 1.991, 17.23], [2.507, 4.228, 19.743], [5.105, 5.985, 18.499], [7.529, 0.768, 21.946], [1.175, 4.22, 18.177], [7.528, 7.762, 21.946], [4.676, 9.512, 23.951], [3.529, 0.761, 23.525], [9.152, 7.313, 19.062], [6.115, 6.011, 22.429], [3.821, 4.423, 17.8], [3.53, 7.761, 23.529], [7.486, 9.516, 23.9], [8.8, 2.252, 19.792], [2.279, 4.264, 21.941], [6.052, 7.953, 18.357], [8.78, 7.762, 23.529], [9.929, 2.511, 23.95], [10.25, 0.762, 22.135], [1.083, 2.602, 20.145], [1.966, 2.02, 12.639], [4.676, 2.51, 23.954], [5.731, 2.603, 16.009], [1.222, 9.427, 20.253], [5.781, 3.569, 14.311], [7.486, 6.014, 23.902], [4.771, 5.142, 15.139], [10.005, 6.579, 16.621], [2.278, 7.762, 21.945], [0.866, 9.513, 22.426], [8.781, 0.762, 23.53], [2.586, 0.686, 19.406], [0.986, 3.174, 15.77], [3.722, 7.974, 14.546], [0.576, 0.813, 18.091], [2.742, 9.176, 15.394], [4.174, 7.036, 17.059], [0.576, 6.68, 15.274], [7.047, 1.581, 17.924], [3.782, 6.502, 15.47], [10.453, 0.946, 14.389], [1.078, 8.414, 15.416], [10.102, 9.238, 17.661], [10.068, 2.546, 15.005], [2.116, 5.753, 15.492], [3.678, 6.016, 19.879], [4.973, 0.532, 18.787], [7.296, 1.795, 13.954], [4.894, 9.411, 17.836], [5.883, 10.025, 16.468], [7.058, 2.548, 11.402], [1.371, 0.597, 13.422], [9.985, 6.176, 14.013], [6.336, 9.557, 20.43], [3.728, 2.668, 19.765]]}, "structure_after_r2SCAN": {"cell_angstrom": [10.5, 10.5, 29.0], "elements": "Si O O O O O O O O O Si O Si O O Si Si Si O O O O Si O O O O O Si O O Si O O O Si Si O O O O O O O O Si O Si O O Si Si Si O Si Si Si Si O O Si O O Si O O O Si O O Si O O O Hf Hf Hf O O Hf Hf O O O O Hf O O O Hf O O Hf O O O Hf O O Hf Hf Hf O Hf O O O O Hf O Hf O O O Hf Hf O O O O Hf O Hf O Hf O O O O Hf O O O O O O O Hf O O O O Hf Hf Th O O O Ge O Ge O Ge O O Th Ge O O O O Ge O O Ge O O O", "tags": "101111111000101100001001001001001111110001001000101111111000110011000111211211111111222211121212121221211221222221112122212122121222112111211222111111111111111111111111", "positions_angstrom": [[9.002, 4.997, 13.391], [1.604, 3.578, 8.456], [8.88, 1.77, 9.321], [0.261, 3.086, 10.598], [8.597, 5.545, 11.9], [8.079, 9.732, 9.715], [7.145, 10.421, 12.114], [7.587, 4.69, 14.113], [5.452, 9.574, 10.365], [5.848, 6.997, 8.819], [1.526, 3.075, 6.923], [8.261, 9.441, 5.192], [7.748, 1.407, 12.294], [1.726, 1.472, 6.858], [9.8, 7.85, 11.632], [0.814, 8.377, 11.554], [8.939, 3.014, 5.838], [4.393, 4.19, 6.865], [9.164, 0.213, 7.315], [5.529, 4.785, 5.807], [4.886, 1.641, 10.025], [5.599, 0.946, 6.02], [9.341, 0.075, 5.697], [0.953, 9.807, 12.284], [7.541, 5.536, 7.376], [2.897, 3.779, 6.259], [2.934, 3.371, 10.778], [0.413, 10.182, 5.435], [8.28, 0.438, 8.635], [1.902, 7.322, 12.144], [4.138, 5.215, 8.098], [7.196, 8.347, 5.824], [1.43, 5.418, 10.38], [7.229, 7.882, 11.426], [0.498, 0.531, 9.763], [10.044, 1.674, 10.42], [1.53, 9.874, 9.269], [3.515, 3.226, 14.249], [1.435, 9.415, 7.675], [3.192, 10.084, 5.787], [8.231, 4.339, 5.135], [9.317, 1.322, 11.843], [5.116, 2.912, 7.561], [6.744, 0.899, 8.35], [8.461, 6.704, 9.518], [7.1, 5.345, 5.817], [7.702, 2.66, 6.862], [7.386, 6.855, 8.32], [2.935, -0.099, 9.889], [7.171, 6.848, 5.136], [1.573, 3.832, 10.034], [4.902, 5.741, 9.422], [5.537, 2.923, 10.784], [9.364, 4.575, 18.377], [4.505, 0.109, 9.562], [8.553, 6.965, 11.122], [6.965, 9.388, 10.89], [1.708, 10.411, 6.419], [7.702, 8.119, 7.354], [9.097, 1.572, 5.046], [3.122, 3.338, 12.544], [2.809, 4.979, 12.633], [4.488, 10.1, 8.016], [6.295, 1.896, 7.159], [1.146, 8.495, 9.984], [9.819, 3.573, 13.499], [5.653, 8.899, 5.842], [4.717, 10.113, 6.407], [10.487, 3.394, 6.349], [5.642, 4.392, 10.058], [2.544, 6.018, 11.408], [3.903, 6.345, 10.549], [4.884, 6.125, 23.684], [6.491, 4.378, 18.06], [2.788, 3.664, 16.078], [6.323, 9.628, 22.158], [0.183, 6.092, 18.219], [4.834, 3.129, 12.294], [2.924, 0.103, 14.093], [7.793, 4.161, 19.548], [2.527, 7.821, 19.599], [8.788, 9.839, 18.968], [6.513, 2.626, 20.021], [6.811, 6.127, 19.923], [2.442, 6.127, 23.633], [1.072, 2.627, 22.152], [10.135, 9.627, 23.684], [5.208, 0.878, 21.866], [1.266, 6.047, 20.025], [7.344, 0.858, 15.847], [3.957, 8.984, 19.028], [10.457, 7.877, 21.87], [7.64, 0.872, 19.538], [5.209, 7.876, 21.871], [1.476, 7.687, 17.933], [10.458, 4.378, 21.868], [10.496, 2.776, 18.052], [2.442, 2.628, 23.626], [8.759, 10.004, 16.031], [8.989, 4.376, 23.261], [6.326, 2.627, 22.162], [5.25, 2.594, 17.904], [10.135, 6.126, 23.684], [7.634, 8.111, 19.549], [9.019, 2.303, 16.22], [5.208, 4.376, 21.87], [2.484, 0.875, 21.67], [3.279, 9.644, 16.705], [1.074, 6.128, 22.158], [2.442, 9.631, 23.631], [3.736, 4.375, 23.258], [7.693, 2.63, 23.64], [7.736, 4.372, 21.677], [3.254, 2.114, 17.134], [2.737, 4.342, 19.516], [5.329, 6.072, 18.244], [7.736, 0.882, 21.677], [1.464, 4.41, 17.89], [7.735, 7.877, 21.676], [4.883, 9.626, 23.682], [3.736, 0.875, 23.256], [9.328, 7.4, 18.8], [6.323, 6.126, 22.16], [4.043, 4.505, 17.548], [3.737, 7.875, 23.26], [7.693, 9.63, 23.631], [9.046, 2.373, 19.438], [2.486, 4.378, 21.672], [6.227, 8.026, 18.11], [8.988, 7.876, 23.26], [10.137, 2.626, 23.681], [10.457, 0.876, 21.866], [1.284, 2.748, 19.833], [1.972, 2.126, 12.577], [4.884, 2.624, 23.684], [5.777, 2.618, 15.851], [1.406, 9.512, 20.003], [5.878, 3.618, 14.201], [7.693, 6.128, 23.633], [5.05, 5.318, 14.783], [10.167, 6.725, 16.374], [2.486, 7.876, 21.676], [1.073, 9.627, 22.156], [8.989, 0.876, 23.261], [2.708, 0.8, 19.176], [0.843, 3.221, 15.895], [3.886, 7.983, 14.252], [0.707, 0.889, 17.86], [2.919, 9.193, 15.077], [4.369, 7.105, 16.804], [0.74, 6.744, 15.024], [7.1, 1.502, 17.722], [3.964, 6.548, 15.224], [10.67, 0.937, 14.381], [1.235, 8.471, 15.064], [10.293, 9.323, 17.344], [10.101, 2.523, 14.867], [2.272, 5.827, 15.324], [3.887, 6.121, 19.616], [4.906, 0.602, 18.408], [7.38, 1.801, 13.843], [4.96, 9.454, 17.548], [5.928, 9.99, 16.164], [7.024, 2.506, 11.323], [1.484, 0.633, 13.273], [10.149, 6.106, 13.836], [6.551, 9.716, 20.142], [3.947, 2.793, 19.592]]}, "run_times": ["melt and quench of 2 cells with the learned potential PET-MAD, 64 runs (168 atoms): 2,076 to 5,942 s each on 4 vCPUs (AMD EPYC, Intel Xeon).", "r²SCAN relaxation, 127 runs (168 atoms): 163 to 1,431 s each on 16 vCPUs (AMD EPYC, Intel Xeon).", "HSE06 single point, 4 runs (168 atoms): 518 to 877 s each on 16 vCPUs (AMD EPYC, Intel Xeon)."]}